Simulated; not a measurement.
{"formula": "Ta3SBr4Cl3", "space_group": "P3m1", "property": "band gap", "method": {"name": "HSE06, without phonons or spin–orbit coupling, but for the values that name the coupling", "program": "dft", "known_error": "We have no test on such crystals, and in our tests on other compounds of early transition metals HSE06 was usually wider than the measured gap, mostly an edge of absorption, by 0.4 to 1.0 eV."}, "notes": ["The change that spin–orbit coupling makes to the gap is from HSE06 made self-consistent with it."], "structure": {"cell": {"a": 6.987, "c": 6.19}, "sites": [["Ta", "3d", 0.1341, 0.8659, 0], ["S", "1a", 0, 0, 0.2833], ["Br", "1b", "1/3", "2/3", 0.7678], ["Br", "3d", 0.5024, 0.4976, 0.2316], ["Cl", "3d", 0.8345, 0.1655, 0.7485]], "relaxed_in": "r²SCAN+rVV10", "starting_structure": "a calculated one, made by putting other elements into a structure from the Materials Project or the Crystallography Open Database and relaxing it with the learned potential PET-OMat"}, "values": {"band_gap_eV": 1.71, "gap_type": "direct", "valence_top_at": "M", "conduction_bottom_at": "M", "least_direct_gap_eV": 1.71, "band_gap_with_spin_orbit_eV": 1.72, "least_direct_gap_with_spin_orbit_eV": 1.72}, "ground_state": {"method": "r²SCAN+rVV10", "program": "dft", "energy_above_hull_meV_per_atom": 0, "band_gap_eV": 1.1, "band_gap_with_spin_orbit_eV": 1.11, "magnetic_order": "none"}, "run_times": {"this_property": ["HSE06 single point with band energies, 2 runs (11 atoms): 11 s (18 k-points, bands at 1 k-point) and 85 s (80 k-points, bands at 5 k-points) on 16 vCPUs (Intel Xeon).", "HSE06+SOC single point with band energies (11 atoms, 18 k-points, bands at 1 k-point): 38 s on 16 vCPUs (AMD EPYC).", "Together these used 36 vCPU-minutes."]}}